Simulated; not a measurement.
{"formula": "NpGe3", "space_group": "Pm-3m", "property": "Mössbauer parameters", "of": {"nucleus": "237Np"}, "method": {"name": "r²SCAN", "program": "dft", "known_error": "In our tests its isomer shifts missed 6 measured ones by 6 mm/s on average, of a range of 92."}, "notes": ["The parameters are for atoms at rest. They are calculated with harder PAW data than usual. Velocities are for the γ ray of 59.54 keV. The coupling is eQVzz, for the ground level's tabulated quadrupole moment Q of +3886 mb (Stone, IAEA, INDC(NDS)-0833, 2021).", "The isomer shift is against NpAl₂, from the density at the nucleus by a straight line that is fitted to the measured shifts of 6 sites. So few sites, of which only one is in a metal, make the known error itself unsure. The one of Np(VI) was missed by 16 mm/s when it was left out of the fit. We haven't compared this nucleus's calculated couplings with measured ones.", "Spin–orbit coupling is left out, which can move the gradients at and beside Np. In our tests it moved some heavy elements' by next to nothing, and Bi's in Bi₂Se₃ by over half.", "The gradients are those of the magnetic state, whose order, uneven filling of the orbitals or slight distortion can give a site a gradient or an asymmetry that the structure's symmetry forbids.", "The remaining notes are on the crystal's structure and ground state.", "A partly filled 5f shell has several states in r²SCAN, and a calculation can end in one that is up to 0.1 eV per atom above the lowest, with another gap and another ranking of the magnetic orders. In our tests, r²SCAN's volumes for metals with moments on uranium, plutonium or americium ran from 6% too small to 15% too large.", "The ground state's moments on neptunium are the spins alone, without the orbital moments that spin–orbit coupling brings. The real moments on neptunium, and their order, may be quite different, and in many such metals they vanish.", "DFT can miss strong correlation in the 5f bands of neptunium, so the real states at the Fermi level may be quite different.", "r²SCAN can give a metal moments that are too large, or that the real one lacks, and can choose the wrong order."], "caution": "The crystal's structure or ground state is in some doubt; see the notes after the results.", "values": {"sites": {"Np": {"isomer_shift_mm_per_s": 10, "quadrupole_coupling_mm_per_s": null}}}, "structure": {"cell": {"a": 4.253}, "sites": [["Np", "1a", 0, 0, 0], ["Ge", "3c", 0, 0.5, 0.5]], "relaxed_in": "r²SCAN", "starting_structure": "a calculated one from the Materials Project"}, "ground_state": {"method": "r²SCAN", "program": "dft", "energy_above_hull_meV_per_atom": 42, "magnetic_order": "antiferromagnetic"}, "notes_on_the_results": {"notes": ["At Np the calculation gives a quadrupole coupling eQVzz of −3.74 mm/s, from Vzz = −1.91 along ⟨100⟩ and η = 0, with Vzz in 10²¹ V/m².", "No quadrupole coupling is given as a value, since the f shell may be partly filled, and this calculation can't be relied on for which of its orbitals are filled.", "No hyperfine field is given, since at Np it usually comes mostly from the 5f electrons' orbital moment, which needs spin–orbit coupling.", "The structure's symmetry would allow no gradient at Np, but the magnetic order, or a distortion too slight to be shown, breaks that symmetry.", "The remaining notes are on the crystal's structure and ground state.", "In its magnetic order, a distortion strains the crystal by up to 1.3%, which is averaged out in the structure that is given."]}, "run_times": {"this_property": ["r²SCAN single point with electric field gradients, 2 runs (8 atoms, spin-polarised, 800 eV cutoff): 32 s (1,210 k-points) and 49 s (2,560 k-points) on 16 vCPUs (AMD EPYC)."]}}